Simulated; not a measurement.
{"formula": "C26H34N4O10", "space_group": "P-1", "property": "electric field gradients and quadrupole couplings", "method": {"name": "r²SCAN+rVV10", "program": "dft", "known_error": "In our tests on 74 crystals, 83 quadrupole couplings of various elements lay typically 10% from the measured ones, and within 25% four times in five, though small ones can be far off."}, "notes": ["The gradients are for atoms at rest. Vzz is the tensor's principal value of largest size. A coupling is the size of eQVzz/h, for the isotope's tabulated quadrupole moment Q (Stone, IAEA, INDC(NDS)-0833, 2021). A site's number counts its element's sites in the structure's order.", "Our tests had no ²H, and no ¹⁴N in a molecule. Where water or a CH₃, NH₃ or NH₄ group turns, a measured coupling is an average, and can be far smaller.", "The remaining notes are on the crystal's structure and ground state.", "In a crystal of molecules, the gap in r²SCAN+rVV10 was typically 35 to 45% narrower than by G₀W₀ in our tests."], "caution": "Some of these results are doubtful; see the notes after them.", "values": {"sites": {"C1": {"Vzz_1e21_V_per_m2": 3.16, "asymmetry": 0.09}, "C2": {"Vzz_1e21_V_per_m2": 2.74, "asymmetry": 0.32}, "C3": {"Vzz_1e21_V_per_m2": 3.58, "asymmetry": 0.1}, "C4": {"Vzz_1e21_V_per_m2": 3.14, "asymmetry": 0.09}, "C5": {"Vzz_1e21_V_per_m2": 3.07, "asymmetry": 0.11}, "C6": {"Vzz_1e21_V_per_m2": 3.09, "asymmetry": 0.07}, "C7": {"Vzz_1e21_V_per_m2": 3.0, "asymmetry": 0.24}, "C8": {"Vzz_1e21_V_per_m2": 2.95, "asymmetry": 0.19}, "C9": {"Vzz_1e21_V_per_m2": 3.75, "asymmetry": 0.31}, "C10": {"Vzz_1e21_V_per_m2": -1.98, "asymmetry": 0.81}, "C11": {"Vzz_1e21_V_per_m2": -1.76, "asymmetry": 0.01}, "C12": {"Vzz_1e21_V_per_m2": -2.49, "asymmetry": 0.19}, "C13": {"Vzz_1e21_V_per_m2": -2.51, "asymmetry": 0.34}, "H1": {"Vzz_1e21_V_per_m2": 3.51, "asymmetry": 0.12, "isotope": "2H", "quadrupole_coupling_size_MHz": 0.243, "highest_NQR_line_MHz": 0.189}, "H2": {"Vzz_1e21_V_per_m2": 2.76, "asymmetry": 0.05, "isotope": "2H", "quadrupole_coupling_size_MHz": 0.191, "highest_NQR_line_MHz": 0.145}, "H3": {"Vzz_1e21_V_per_m2": 2.86, "asymmetry": 0.05, "isotope": "2H", "quadrupole_coupling_size_MHz": 0.198, "highest_NQR_line_MHz": 0.151}, "H4": {"Vzz_1e21_V_per_m2": 3.77, "asymmetry": 0.11, "isotope": "2H", "quadrupole_coupling_size_MHz": 0.261, "highest_NQR_line_MHz": 0.203}, "H5": {"Vzz_1e21_V_per_m2": 2.87, "asymmetry": 0.05, "isotope": "2H", "quadrupole_coupling_size_MHz": 0.198, "highest_NQR_line_MHz": 0.151}, "H6": {"Vzz_1e21_V_per_m2": 2.86, "asymmetry": 0.05, "isotope": "2H", "quadrupole_coupling_size_MHz": 0.198, "highest_NQR_line_MHz": 0.151}, "H7": {"Vzz_1e21_V_per_m2": 3.23, "asymmetry": 0.15, "isotope": "2H", "quadrupole_coupling_size_MHz": 0.223, "highest_NQR_line_MHz": 0.176}, "H8": {"Vzz_1e21_V_per_m2": 2.72, "asymmetry": 0.09, "isotope": "2H", "quadrupole_coupling_size_MHz": 0.188, "highest_NQR_line_MHz": 0.145}, "H9": {"Vzz_1e21_V_per_m2": 2.82, "asymmetry": 0.08, "isotope": "2H", "quadrupole_coupling_size_MHz": 0.195, "highest_NQR_line_MHz": 0.15}, "H10": {"Vzz_1e21_V_per_m2": 2.9, "asymmetry": 0.03, "isotope": "2H", "quadrupole_coupling_size_MHz": 0.2, "highest_NQR_line_MHz": 0.152}, "H11": {"Vzz_1e21_V_per_m2": 2.07, "asymmetry": 0.17, "isotope": "2H", "quadrupole_coupling_size_MHz": 0.143, "highest_NQR_line_MHz": 0.113}, "H12": {"Vzz_1e21_V_per_m2": 2.43, "asymmetry": 0.18, "isotope": "2H", "quadrupole_coupling_size_MHz": 0.168, "highest_NQR_line_MHz": 0.133}, "H13": {"Vzz_1e21_V_per_m2": 3.3, "asymmetry": 0.13, "isotope": "2H", "quadrupole_coupling_size_MHz": 0.228, "highest_NQR_line_MHz": 0.179}, "H14": {"Vzz_1e21_V_per_m2": 3.28, "asymmetry": 0.1, "isotope": "2H", "quadrupole_coupling_size_MHz": 0.227, "highest_NQR_line_MHz": 0.176}, "H15": {"Vzz_1e21_V_per_m2": 2.93, "asymmetry": 0.09, "isotope": "2H", "quadrupole_coupling_size_MHz": 0.202, "highest_NQR_line_MHz": 0.156}, "H16": {"Vzz_1e21_V_per_m2": 2.96, "asymmetry": 0.09, "isotope": "2H", "quadrupole_coupling_size_MHz": 0.204, "highest_NQR_line_MHz": 0.158}, "H17": {"Vzz_1e21_V_per_m2": 3.14, "asymmetry": 0.11, "isotope": "2H", "quadrupole_coupling_size_MHz": 0.217, "highest_NQR_line_MHz": 0.169}, "O1": {"Vzz_1e21_V_per_m2": -13.6, "asymmetry": 0.85, "isotope": "17O", "quadrupole_coupling_size_MHz": 8.4, "highest_NQR_line_MHz": 2.28}, "O2": {"Vzz_1e21_V_per_m2": -12.5, "asymmetry": 0.49, "isotope": "17O", "quadrupole_coupling_size_MHz": 7.75, "highest_NQR_line_MHz": 2.23}, "O3": {"Vzz_1e21_V_per_m2": -13.3, "asymmetry": 0.76, "isotope": "17O", "quadrupole_coupling_size_MHz": 8.25, "highest_NQR_line_MHz": 2.27}, "O4": {"Vzz_1e21_V_per_m2": -11.5, "asymmetry": 0.73, "isotope": "17O", "quadrupole_coupling_size_MHz": 7.12, "highest_NQR_line_MHz": 1.97}, "O5": {"Vzz_1e21_V_per_m2": -11.6, "asymmetry": 0.95, "isotope": "17O", "quadrupole_coupling_size_MHz": 7.16, "highest_NQR_line_MHz": 1.91}, "N1": {"Vzz_1e21_V_per_m2": 3.62, "asymmetry": 0.68, "Vzz_axis": "at 86° to the line to its nearest atom, an H", "isotope": "14N", "quadrupole_coupling_size_MHz": 1.79, "highest_NQR_line_MHz": 1.65}, "N2": {"Vzz_1e21_V_per_m2": -3.81, "asymmetry": 0.82, "Vzz_axis": "at 90° to the line to its nearest atom, an H", "isotope": "14N", "quadrupole_coupling_size_MHz": 1.88, "highest_NQR_line_MHz": 1.8}}}, "structure": {"cell": {"a": 6.709, "b": 9.042, "c": 11.317, "alpha": 76.5, "beta": 75.52, "gamma": 85.07}, "sites": [["C", "2i", 0.1023, 0.3636, 0.4799], ["C", "2i", 0.1076, 0.617, 0.5153], ["C", "2i", 0.1266, 0.7798, 0.0867], ["C", "2i", 0.1512, 0.6315, 0.1526], ["C", "2i", 0.1645, 0.8107, 0.9569], ["C", "2i", 0.208, 0.4802, 0.4952], ["C", "2i", 0.2157, 0.5148, 0.0897], ["C", "2i", 0.2277, 0.6949, 0.893], ["C", "2i", 0.2283, 0.7423, 0.527], ["C", "2i", 0.255, 0.546, 0.9588], ["C", "2i", 0.3197, 0.4246, 0.8923], ["C", "2i", 0.406, 0.1962, 0.8522], ["C", "2i", 0.4126, 0.2964, 0.7412], ["H", "2i", 0.0006, 0.9319, 0.3809], ["H", "2i", 0.0766, 0.8686, 0.1383], ["H", "2i", 0.12, 0.6071, 0.2539], ["H", "2i", 0.1995, 1.0102, 0.6663], ["H", "2i", 0.1826, 0.2584, 0.4631], ["H", "2i", 0.1429, 0.925, 0.9042], ["H", "2i", 0.1482, 0.0834, 0.2247], ["H", "2i", 0.2335, 0.3997, 0.1423], ["H", "2i", 0.2542, 0.7208, 0.792], ["H", "2i", 0.3716, 0.4649, 0.4887], ["H", "2i", 0.3245, 0.2281, 0.0397], ["H", "2i", 0.3561, 0.5372, 0.7007], ["H", "2i", 0.369, 0.1115, 0.2403], ["H", "2i", 0.4025, -0.0087, 0.4138], ["H", "2i", 0.4406, 0.0758, 0.8723], ["H", "2i", 0.4464, 0.2784, 0.6475], ["H", "2i", 0.5363, 0.1376, 0.3871], ["O", "2i", 0.0539, 0.0357, 0.694], ["O", "2i", 0.1848, 0.8767, 0.4787], ["O", "2i", 0.2779, 0.1358, 0.1821], ["O", "2i", 0.3742, 0.7038, 0.5826], ["O", "2i", 0.5148, 0.0508, 0.3529], ["N", "2i", 0.3484, 0.2776, 0.9438], ["N", "2i", 0.36, 0.4372, 0.7677]], "relaxed_in": "r²SCAN+rVV10", "starting_structure": "a measured one from the Crystallography Open Database"}, "ground_state": {"method": "r²SCAN+rVV10", "program": "dft", "energy_above_hull_meV_per_atom": 130, "magnetic_order": "none"}, "notes_on_the_results": {"notes": ["By Löwdin's projections, N1's p orbital along the axis of Vzz holds 1.17 electrons, and the two across it 1.39 each on average; N2's p orbital along the axis of Vzz holds 1.47 electrons, and the two across it 1.25 each on average. These counts move charge from anions to cations, so they compare only between sites with like neighbours, and to about 0.03 electron. In our tests such counts followed large changes of a gradient, but not always those of about 10%.", "Where the asymmetry is near 1, Vzz's sign and axis say little.", "The remaining notes are on the crystal's structure and ground state.", "Its volume ends 9% smaller and its cell's a ends 7% shorter than in the measured structure from which it began. The calculation leaves out thermal and zero-point expansion."]}, "run_times": {"this_property": ["r²SCAN+rVV10 single point with electric field gradients (74 atoms, 60 k-points): 29 s on 16 vCPUs (AMD EPYC).", "r²SCAN+rVV10 single point (74 atoms, 60 k-points): 41 s on 16 vCPUs (AMD EPYC).", "Together these used 19 vCPU-minutes."]}}